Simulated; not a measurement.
{"fragment": "SiH3", "formula": "SiH3", "covered_by": "F*, 18 in the cell, or 14.5 a nm²", "face": "tetragonal WSi₂(112)", "about": "Part of a network of reactions for the thermal atomic layer deposition of WSi2 on itself. The slab was cut from the crystal at rev-vdW-DF2's lattice (a = 3.226, c = 7.858 Å), and is 8.4 Å thick, with its lowest 57% of atoms held and Si outermost. In rev-vdW-DF2 it had the lowest surface energy of 19 endings of 9 low-index faces that aren't polar, each in its smallest cell, at chemical potentials midway between those of the film's equilibria with its two neighbouring solids. In rev-vdW-DF2's tests of this slab with Cl, CO and an adatom, a finer k-mesh than the energies' moved an energy of adsorption by up to 0.005 eV (0.3%), a wider cell (where the site was the same) by 0.04 eV (2.4%), and more held layers by 0.09 eV (5.5%), where the percentages are of those energies' mean size. Its outer atoms shift off their symmetric places, in patterns that lie within 0.02 eV a cell of one another. The film is taken to be this form of the crystal, though it may grow in another, or be amorphous.", "method": "Plane-wave PAW DFT in our DFT code. rev-vdW-DF2 made the structures and vibrations, from starts that learned potentials proposed, and r²SCAN+rVV10, optB88-vdW and RPBE are single points on those structures. optB88-vdW is close kin to rev-vdW-DF2, so their agreement shows little. RPBE has no dispersion, so it binds large fragments too weakly, to the slab and to each other. A star marks what is adsorbed. Energies are electronic, with no zero-point energy unless they say so. PET-MAD ran with D3 dispersion. The slab is W24Si60, with its lowest 48 atoms held, in a cell of 1.24 nm² by 25 Å, with a dipole correction. Its k-mesh is 2×2 shifted for structures and 3×3 for energies, which are extrapolated from a Gaussian smearing of 0.2 eV. Each energy had a search for lower electronic states. rev-vdW-DF2's also tested for a magnet, and the other methods have spin only where it found one. In a bond or a structure the slab's atoms are marked (s) and the layer's (l), and z is from the slab's highest atom under the layer alone. Atoms count as bonded within 1.22 times the sum of their covalent radii plus 0.1 Å, and hollows of different stacking aren't told apart. Wavenumbers are with the slab held still, so by the reduced mass the stretch of a bond to one of its atoms is too low, by up to about half where that atom is much the lighter. The layer is held still too, so the stretch of a heavy atom's bond to one of its light atoms can be several times too low. The layer's copies are spectators, and whatever the equation names is added to them. Every structure has that same count, which stay whole on the slab but are arranged anew, and its energy is taken against the layer alone, as its own search arranged it, which needn't be the lowest way. What is added can squeeze the spectators into the rest of a small cell, which can cost more than on a wide face at this coverage. Only a metal atom that is added, bare or in a complex, may bond to spectators, and not if one of its ligands is their like. Any other bond to one counts as another species, and so as another step. Whether such a layer would form, or last at a process's temperature, isn't tested here.", "the_layer_alone_in_rev-vdW-DF2": {"copies_by_their_bonds": {"F to 1 Si": 12, "F to 1 Si and 1 W": 4, "F to 2 Si": 2}, "it_rebuilds_the_face": "It moves atoms of the slab by up to about 1.5 Å."}, "known_errors": ["Against 9 binding energies of H, O and small molecules on Ru, Rh and Ir, derived from measurements, the mean absolute error was 0.33 eV (29% of the mean size) in rev-vdW-DF2, 0.49 (43%) in r²SCAN+rVV10, 0.33 (29%) in optB88-vdW and 0.29 (25%) in RPBE. In rev-vdW-DF2, all of them were too strong. RPBE's error is mostly that of NH₃ and two alkanes, which it binds too weakly or not at all. In rev-vdW-DF2, 7 differences between them of over 0.2 eV (0.61 on average) were 25% off, and 100% had the right sign. So rev-vdW-DF2 missed our pass mark (0.2 eV and 25%, with differences under 50% off and 85% right in sign). Trends between faces are barely tested. No measured case had a halogen, a precursor or a large ligand, or was on Mo or a compound.", "That check is of clean faces. Among spectators only two values were checked, water's binding among O on Ru and CO's barrier to burning among O on Rh (with 0.44 of a layer, against the measured 0.5), and the mean absolute error was 0.18 eV (20% of the mean size) in rev-vdW-DF2, 0.33 (37%) in r²SCAN+rVV10, 0.18 (21%) in optB88-vdW and 0.27 (30%) in RPBE. These are too few for a pass.", "A lower arrangement may exist. A fragment that is no step's reactant has seldom had such a start.", "Of 161 random states and tops on covered faces, a search twice as long from another seed found one lower by over 0.1 eV for 29 (18%), by 1.12 eV at most, and only a higher one for 25. It found one for 1 of the 2 that had none.", "In 14 random cases with no spin in the narrower cells, VASP's r²SCAN+rVV10 gave the saddles' heights over their two ends within 0.008 eV of this program's on average (1.0% of their mean size), and 0.04 eV at worst."], "search": "The learned potential PET-MAD relaxed 124 starts, and then 96 changes to the lowest. Some were set aside, as one of the slab's atoms left its site (21 starts); a spectator rose out of contact with the slab (20 starts); it bonded to a spectator (6 starts); it broke up (1 start). Another learned potential relaxed the lowest again. DFT relaxed 5 of the proposed structures.", "reaction": "SiH4(g) → SiH3* + 0.5 H2(g)", "its_energy_eV": {"covered": {"rev-vdW-DF2": -0.59, "r²SCAN+rVV10": -0.71, "optB88-vdW": -0.63, "RPBE": 0.11, "range": "0.82 eV, 161% of their mean size (0.12 eV without RPBE)", "signs": "differ, but only by RPBE's"}, "clean": {"rev-vdW-DF2": -0.83, "r²SCAN+rVV10": -0.9, "optB88-vdW": -0.84, "RPBE": -0.55}}, "rise_from_the_clean_face_eV": {"rev-vdW-DF2": 0.23, "r²SCAN+rVV10": 0.19, "optB88-vdW": 0.21, "RPBE": 0.66, "range": "0.47 eV, 146% of their mean size (0.04 eV without RPBE)", "signs": "agree"}, "in_rev-vdW-DF2": {"bonded": "Si to 1 Si", "bonded_on_the_clean_face": "Si to 1 Si", "bonds_to_the_slab_Å": {"Si1–Si(s)": [2.4]}, "own_bonds_Å": {"Si1–H2": 1.48, "Si1–H3": 1.49, "Si1–H4": 1.48}, "bader_charge_e": 0.35, "bader_charges_e": {"Si1": 2.19, "H2": -0.61, "H3": -0.62, "H4": -0.61}, "work_function_eV": {"the_layer_alone": 6.47, "with_it": 6.22}, "wavenumbers_cm-1": "115 124 218 268 508 515 822 904 919 2170 2206 2218", "to_the_nearest_spectators_Å": ["Si1–F(l) 3.04", "Si1–F(l) 3.16", "Si1–F(l) 3.34"], "structure_Å": "Si1 0.00 0.00 1.60; H2 1.14 -0.83 2.05; H3 -1.29 -0.72 1.80; H4 0.00 1.32 2.27; Si(s) 0.20 0.34 -0.77; F(l) -2.41 1.73 0.94; F(l) 0.68 -2.84 0.37; F(l) 3.15 -0.41 0.57"}, "doubts": ["Some of these results are doubtful; see the notes after them."], "notes_on_the_results": {"doubts": ["SiH3*, with the layer, moves an atom of the slab by about 1.4 Å, so it doesn't simply lie on the face as that was cut.", "In rev-vdW-DF2 2 of 3 starts of SiH3* on the clean face didn't stay as they were. The lowest of those became SiH2* + H*, 0.44 eV below the given state, which may be short-lived."]}, "run_times": ["a search for a fragment's layers with the learned potential PET-MAD (113 atoms): 4,293 s on 16 vCPUs (AMD EPYC).", "anneals by molecular dynamics, and relaxations with a learned potential, and not DFT (102 atoms): 101 s on one shared H100.", "relaxations with a learned potential, and not DFT, 2 runs (102 to 106 atoms): 2 s each on one shared H100.", "rev-vdW-DF2 relaxation of a slab in our DFT code, 10 runs (102 to 106 atoms): 96 to 203 s each on 16 vCPUs (AMD EPYC, Intel Xeon).", "rev-vdW-DF2 single point on a slab in our DFT code, with a search for lower electronic states, 3 runs (102 to 106 atoms): 22 to 266 s each on 16 vCPUs (AMD EPYC).", "a search for a fragment's poses with the learned potential PET-MAD (88 atoms): 167 s on 16 vCPUs (AMD EPYC).", "a search for a fragment's poses among spectators with the learned potential PET-MAD (106 atoms): 1,191 s on 16 vCPUs (Intel Xeon).", "r²SCAN+rVV10 single point on a slab in our DFT code, with a search for lower electronic states, 2 runs (102 to 106 atoms): 166 to 190 s each on 16 vCPUs (AMD EPYC, Intel Xeon).", "optB88-vdW single point on a slab in our DFT code, with a search for lower electronic states, 2 runs (102 to 106 atoms): 40 to 65 s each on 16 vCPUs (AMD EPYC).", "RPBE single point on a slab in our DFT code, with a search for lower electronic states, 2 runs (102 to 106 atoms): 36 to 44 s each on 16 vCPUs (AMD EPYC, Intel Xeon).", "rev-vdW-DF2 force constants of an adsorbate by finite differences in our DFT code (106 atoms): 440 s on 16 vCPUs (Intel Xeon)."]}